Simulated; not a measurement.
{"formula": "BaAg2GeTe3Se", "space_group": "P1", "property": "effective masses", "method": {"name": "r²SCAN+rVV10 without spin–orbit coupling or phonons, as the bare bands' conductivity masses, averaged over each edge's carriers at 300 K", "program": "The DFT code and BoltzTraP2 26.3.1", "known_error": "Our tests don't cover masses that fail their checks, or that are from a gap under 0.1 eV."}, "notes": ["The remaining notes are on the crystal's structure and ground state.", "The ground state's two gaps alone don't show whether spin–orbit coupling has inverted the bands.", "r²SCAN+rVV10 puts Cu's and Ag's filled d levels too high, so such a compound's gap is typically 0.6 to 1.1 eV too narrow, and can close."], "caution": "Some of these results are doubtful; see the notes after them.", "structure": {"cell": {"a": 6.825, "b": 6.756, "c": 6.933, "alpha": 111.45, "beta": 115.03, "gamma": 101.36}, "sites": [["Ag", "1a", 0, 0, 0], ["Ag", "1a", 0.3755, 0.3842, 0.0703], ["Ba", "1a", 0.1557, 0.6787, 0.5018], ["Ge", "1a", 0.675, 0.1543, 0.5048], ["Te", "1a", 0.0327, 0.5321, 0.8976], ["Te", "1a", 0.3056, 0.2029, 0.4971], ["Te", "1a", 0.6387, 0.13, 0.1082], ["Se", "1a", 0.7021, 0.8171, 0.5259]], "relaxed_in": "r²SCAN+rVV10", "starting_structure": "a calculated one from the Open Quantum Materials Database"}, "values": {"electron_mass_mₑ": null, "hole_mass_mₑ": null}, "ground_state": {"method": "r²SCAN+rVV10", "program": "dft", "energy_above_hull_meV_per_atom": 30, "magnetic_order": "none"}, "notes_on_the_results": {"notes": ["Carrier masses, by BoltzTraP2 on the DFT code's bands in r²SCAN+rVV10 without spin–orbit coupling, whose gap is 0.08 eV. They are averaged over the carriers in all of a band edge's valleys at 300 K, with one relaxation time. Below, k is in the reciprocal axes of the conventional cell. The figures in these notes are only a guide, and aren't given as values.", "Electrons, whose edge lies at a point near k = (−0.44, 0.4, 0.45): 0.21 mₑ at 5° from [011], 0.37 at 7° from [101] and 0.47 at 6° from [110], with a harmonic mean of 0.31. Their density-of-states mass, with all bands and valleys, is 0.72 mₑ. At the edge's own wavevector, the next band lies 2.02 eV higher. Among the states within 0.1 eV of the edge, that vertical distance falls to about 1.84 eV.", "Holes, whose edge lies at a point near k = (0.49, 0.35, −0.39): 0.31 mₑ at 15° from b, 0.38 at 12° from [111] and 0.45 at 3° from [10−1], with a harmonic mean of 0.37. Their density-of-states mass, with all bands and valleys, is 1.03 mₑ. At the edge's own wavevector, the next band lies 1.37 eV lower. Among the states within 0.1 eV of the edge, that vertical distance falls to about 1.19 eV.", "With a gap under 0.1 eV the masses are unsure, since a slight error in the levels could close it, or change a light mass greatly."]}, "run_times": {"this_property": ["r²SCAN+rVV10 single point with band energies, 6 runs (8 atoms, 5×5×5 k-mesh): from 8 s (bands at 2 k-points) to 36 s (bands at 264 k-points) on 16 vCPUs (AMD EPYC), summing to 2.1 min.", "BoltzTraP2, band interpolation and Boltzmann transport (8 atoms, 2 bands, 588 irreducible k-points): 7 s on 4 vCPUs (AMD EPYC).", "Together these used 34 vCPU-minutes."]}}